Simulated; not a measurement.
{"material": "amorphous Y₀.₉Hf₀.₁O₁.₅₅ on InAs", "family": "amorphous insulators on silicon, germanium and other cubic channels", "design": {"channel": "InAs", "host": "Y", "guest": "Hf", "share": 0.1, "nitrogen": 0}, "what": "one periodic stack of amorphous Y₀.₉Hf₀.₁O₁.₅₅ and InAs(001), with two interfaces", "formula": "Hf6In48Y52As40O102", "method": "A stack is periodic, with two abrupt interfaces on InAs(001), and has no native oxide, interlayer, hydrogen or fixed charge. Both of the channel's faces end in In. The insulator has just enough extra anions to take the electrons of the faces' cut bonds. The insulator was melted and quenched between the faces by the learned potential PET-MAD, with every mass set to 25 u, under restraints that keep the channel whole, its back bonds free of anions, the anions apart and the film unpolarised. Then r²SCAN relaxed it for up to about eight steps at one k-point, with the channel's inner planes held, and lined up the two sides by the potentials at their atoms. The insulator's edges are medians over 6 cells of the glass alone, which PET-MAD quenched and r²SCAN relaxed. They are from PBE0 with 1/ε∞ of exact exchange, in one snapshot of PET-MAD's zero-point and 300 K vibrations. The channel's edges are HSE06's at r²SCAN's lattice, with the valence edge raised as spin–orbit coupling raises r²SCAN's. The code is our DFT code, but for the channel's lattice and spin–orbit shift and the glass's ε∞, which are VASP's.", "check_against_measurements": {"summary": "This method failed its check, against internal photoemission from one group on 12 channels and photoemission from seven groups on silicon. Between channels, a change in the insulator's conduction edge over the channel's valence edge was 0.68 eV off (root mean square), where 0.5 was allowed and predicting no change gives 0.70. A change of insulator was 0.69 eV off for electrons, against 0.64, and 0.87 for holes, against 0.92. Without silica, both were about twice as far off as predicting no change. Against internal photoemission, the conduction edges of insulators other than silica lay 0.5 eV too low on silicon, on average, and 0.5 eV too high on germanium. Barriers for holes were 0.7 eV too high on average, and Al₂O₃'s and HfO₂'s on silicon 0.9 to 2.3 eV too high. Nine of the alloy channels weren't compared, SiGe among them. The channel's gap, which the barrier for electrons subtracts, is unchecked, as are the density, the permittivity and the bonds.", "properties": {}}, "caveats": ["The potential feels no long-range field, and it sets where the ions near the interface end up, and so the interface's dipole. Melting eight pairs again in r²SCAN moved their mean barriers by up to 0.7 eV, and the standard errors leave that out.", "A stack has a gap if r²SCAN gives it over 0.3 eV at its one k-point. The others are averaged in, and the mean is unsound if they are the majority.", "By our own rule, a cell is partly crystallised if its cations' strongest Bragg peak is over half a perfect crystal's. Glassy ones have 0.15 to 0.4 of it, and some lie between.", "The hybrid's gaps of these glasses can miss those of real films by about 2 eV either way. Silica's is 9.9 eV against a measured 8.9 (Afanas'ev and Stesmans, 2000)."], "this_stack": {"electron_barrier_ev": 3.194, "hole_barrier_ev": 2.316, "r2scan_gap_at_one_k_point_ev": 1.282}, "mean_of_all_stacks": {"electron_barrier_ev": 3.227, "hole_barrier_ev": 2.283, "percent_with_a_gap": 100.0}, "partly_crystallised": false, "strongest_bragg_peak_of_the_cations": 0.476, "mean_atom_of_the_channel_faces": {"bonds_to_insulator_anions": 2.5, "bonds_to_insulator_cations": 0.125, "bonds_along_the_face": 0.0, "share_with_under_four_bonds": 0.062}, "largest_force_left_ev_angstrom": 0.09, "quench_ps": 13.8, "structure_from_learned_potential": {"lattice_angstrom": [[12.219, 0.0, 0.0], [0.0, 12.219, 0.0], [0.0, 0.0, 32.951]], "sites_fractional": [["In", 0.0259, 0.0329, 0.4547], ["In", 0.2477, 0.2714, 0.4647], ["In", 0.9914, 0.5103, 0.4801], ["In", 0.2789, 0.7714, 0.463], ["In", 0.4718, 0.0204, 0.4687], ["In", 0.779, 0.2777, 0.4727], ["In", 0.5051, 0.49, 0.4625], ["In", 0.7441, 0.7515, 0.446], ["As", 0.1142, 0.3952, 0.4232], ["As", 0.3699, 0.1428, 0.4172], ["As", 0.1327, 0.8789, 0.4169], ["As", 0.3816, 0.6268, 0.4172], ["As", 0.633, 0.3628, 0.4205], ["As", 0.8731, 0.1406, 0.4197], ["As", 0.612, 0.9004, 0.4189], ["As", 0.8934, 0.6256, 0.4161], ["In", 0.0055, 0.2604, 0.3716], ["In", 0.2553, 0.0073, 0.3702], ["In", 0.0065, 0.7541, 0.3694], ["In", 0.2484, 0.5029, 0.372], ["In", 0.5049, 0.2516, 0.3706], ["In", 0.7517, 0.0063, 0.3711], ["In", 0.5046, 0.7549, 0.3706], ["In", 0.7523, 0.5025, 0.3734], ["As", 0.125, 0.125, 0.3245], ["As", 0.375, 0.375, 0.3245], ["As", 0.125, 0.625, 0.3245], ["As", 0.375, 0.875, 0.3245], ["As", 0.625, 0.125, 0.3245], ["As", 0.875, 0.375, 0.3245], ["As", 0.625, 0.625, 0.3245], ["As", 0.875, 0.875, 0.3245], ["In", 0.0, 0.0, 0.2781], ["In", 0.25, 0.25, 0.2781], ["In", 0.0, 0.5, 0.2781], ["In", 0.25, 0.75, 0.2781], ["In", 0.5, 0.0, 0.2781], ["In", 0.75, 0.25, 0.2781], ["In", 0.5, 0.5, 0.2781], ["In", 0.75, 0.75, 0.2781], ["As", 0.125, 0.375, 0.2318], ["As", 0.375, 0.125, 0.2318], ["As", 0.125, 0.875, 0.2318], ["As", 0.375, 0.625, 0.2318], ["As", 0.625, 0.375, 0.2318], ["As", 0.875, 0.125, 0.2318], ["As", 0.625, 0.875, 0.2318], ["As", 0.875, 0.625, 0.2318], ["In", 0.0, 0.25, 0.1854], ["In", 0.25, 0.0, 0.1854], ["In", 0.0, 0.75, 0.1854], ["In", 0.25, 0.5, 0.1854], ["In", 0.5, 0.25, 0.1854], ["In", 0.75, 0.0, 0.1854], ["In", 0.5, 0.75, 0.1854], ["In", 0.75, 0.5, 0.1854], ["As", 0.125, 0.125, 0.1391], ["As", 0.375, 0.375, 0.1391], ["As", 0.125, 0.625, 0.1391], ["As", 0.375, 0.875, 0.1391], ["As", 0.625, 0.125, 0.1391], ["As", 0.875, 0.375, 0.1391], ["As", 0.625, 0.625, 0.1391], ["As", 0.875, 0.875, 0.1391], ["In", 0.9928, 0.0114, 0.0901], ["In", 0.2499, 0.2484, 0.091], ["In", 0.0036, 0.494, 0.0913], ["In", 0.2506, 0.7497, 0.0921], ["In", 0.5004, 0.0014, 0.0925], ["In", 0.7585, 0.2409, 0.089], ["In", 0.4959, 0.5041, 0.0935], ["In", 0.7492, 0.7494, 0.0933], ["As", 0.1304, 0.3748, 0.0419], ["As", 0.3655, 0.1087, 0.0421], ["As", 0.124, 0.8826, 0.0461], ["As", 0.3715, 0.623, 0.0447], ["As", 0.6261, 0.3799, 0.0472], ["As", 0.8749, 0.1181, 0.0335], ["As", 0.6197, 0.8677, 0.0469], ["As", 0.8648, 0.6158, 0.0458], ["In", 0.0088, 0.2594, 0.9888], ["In", 0.2445, 0.9621, 0.9861], ["In", 0.9895, 0.7543, 0.0063], ["In", 0.237, 0.5211, 0.9912], ["In", 0.477, 0.267, 0.0094], ["In", 0.7469, 0.9552, 0.9898], ["In", 0.4955, 0.7446, 0.9946], ["In", 0.7255, 0.5134, 0.9939], ["O", 0.2966, 0.8185, 0.867], ["O", 0.9785, 0.8515, 0.6953], ["O", 0.3623, 0.402, 0.4867], ["Y", 0.3964, 0.3231, 0.552], ["O", 0.768, 0.2086, 0.531], ["O", 0.3716, 0.8465, 0.9649], ["O", 0.7247, 0.4632, 0.86], ["Y", 0.3626, 0.8487, 0.5678], ["O", 0.2036, 0.5206, 0.7227], ["Y", 0.4911, 0.4862, 0.936], ["O", 0.5063, 0.8831, 0.7106], ["O", 0.3977, 0.8779, 0.4916], ["O", 0.998, 0.642, 0.8039], ["Y", 0.2915, 0.0793, 0.6374], ["Y", 0.8667, 0.5704, 0.8384], ["Y", 0.4957, 0.9801, 0.9396], ["O", 0.8055, 0.2907, 0.7309], ["O", 0.4264, 0.4825, 0.7873], ["Y", 0.4835, 0.3237, 0.7621], ["O", 0.0551, 0.1687, 0.5787], ["O", 0.1033, 0.8195, 0.7698], ["Y", 0.8262, 0.9282, 0.6773], ["O", 0.4403, 0.3871, 0.7003], ["Y", 0.9711, 0.2227, 0.7514], ["Y", 0.4615, 0.5987, 0.5834], ["Y", 0.528, 0.7332, 0.4993], ["O", 0.605, 0.8418, 0.9533], ["Y", 0.9774, 0.0062, 0.8156], ["Y", 0.0331, 0.2818, 0.8764], ["O", 0.3232, 0.1267, 0.8663], ["O", 0.7159, 0.7567, 0.5115], ["O", 0.5968, 0.6153, 0.9669], ["O", 0.9531, 0.4534, 0.8794], ["O", 0.0915, 0.1161, 0.8535], ["Y", 0.9584, 0.6005, 0.5812], ["O", 0.1804, 0.4357, 0.645], ["O", 0.0869, 0.0788, 0.7666], ["Y", 0.7376, 0.097, 0.889], ["Y", 0.7003, 0.0542, 0.7742], ["Y", 0.7627, 0.1986, 0.6775], ["O", 0.5425, 0.1484, 0.7694], ["O", 0.3011, 0.4699, 0.5674], ["Y", 0.5649, 0.992, 0.6582], ["Y", 0.9712, 0.8364, 0.9052], ["O", 0.4709, 0.5026, 0.8721], ["O", 0.567, 0.2949, 0.5702], ["Y", 0.4027, 0.0622, 0.7378], ["O", 0.5341, 0.7848, 0.5622], ["Y", 0.3333, 0.6045, 0.759], ["Y", 0.7398, 0.5669, 0.5144], ["O", 0.0867, 0.4816, 0.5338], ["Y", 0.1252, 0.9362, 0.7208], ["O", 0.5195, 0.9942, 0.8755], ["Y", 0.1373, 0.7348, 0.8289], ["O", 0.0547, 0.3551, 0.7181], ["Y", 0.139, 0.3623, 0.5868], ["O", 0.7713, 0.773, 0.7101], ["O", 0.8407, 0.9615, 0.8703], ["O", 0.1133, 0.6548, 0.9763], ["Y", 0.4688, 0.8435, 0.8357], ["O", 0.6404, 0.4091, 0.7817], ["O", 0.9739, 0.4241, 0.6067], ["Y", 0.777, 0.471, 0.7351], ["Y", 0.5035, 0.2773, 0.6401], ["O", 0.607, 0.7381, 0.866], ["Y", 0.7582, 0.3105, 0.8173], ["O", 0.5469, 0.552, 0.5235], ["Y", 0.0239, 0.5345, 0.9335], ["O", 0.3554, 0.6871, 0.5235], ["Y", 0.2666, 0.2445, 0.9255], ["Hf", 0.6294, 0.146, 0.5584], ["Y", 0.062, 0.4847, 0.7728], ["O", 0.8181, 0.5651, 0.9391], ["O", 0.9423, 0.569, 0.7281], ["O", 0.2305, 0.2517, 0.5313], ["O", 0.0796, 0.312, 0.8013], ["O", 0.3142, 0.0622, 0.9415], ["O", 0.6218, 0.8986, 0.7944], ["O", 0.123, 0.9922, 0.6461], ["O", 0.0847, 0.6854, 0.8941], ["O", 0.1678, 0.4355, 0.9421], ["O", 0.29, 0.9739, 0.7005], ["Y", 0.0232, 0.788, 0.5118], ["O", 0.4083, 0.3308, 0.957], ["Y", 0.7107, 0.8328, 0.5757], ["O", 0.3956, 0.0016, 0.8028], ["O", 0.9329, 0.1082, 0.6948], ["O", 0.6632, 0.0606, 0.9479], ["O", 0.6233, 0.1291, 0.6201], ["O", 0.2554, 0.0025, 0.5657], ["O", 0.2114, 0.3216, 0.8683], ["Y", 0.0037, 0.4824, 0.6722], ["O", 0.7031, 0.0434, 0.7056], ["O", 0.0122, 0.996, 0.52], ["O", 0.4464, 0.1299, 0.6765], ["Y", 0.2298, 0.3357, 0.699], ["O", 0.6297, 0.6244, 0.4558], ["O", 0.8557, 0.742, 0.6092], ["O", 0.8508, 0.1456, 0.7976], ["O", 0.3492, 0.5971, 0.9474], ["O", 0.9215, 0.9848, 0.6189], ["O", 0.1933, 0.7778, 0.6774], ["O", 0.1556, 0.2069, 0.6572], ["O", 0.8789, 0.431, 0.7923], ["Y", 0.2143, 0.1958, 0.81], ["O", 0.1591, 0.1178, 0.4762], ["Y", 0.2295, 0.6077, 0.6559], ["O", 0.9184, 0.3737, 0.9557], ["O", 0.306, 0.2213, 0.7478], ["Y", 0.5822, 0.5598, 0.8221], ["Y", 0.7917, 0.3887, 0.6109], ["Y", 0.0475, 0.8211, 0.6326], ["Hf", 0.156, 0.1007, 0.538], ["Y", 0.7069, 0.716, 0.9243], ["O", 0.6863, 0.8716, 0.6394], ["O", 0.8287, 0.2563, 0.883], ["Y", 0.6121, 0.764, 0.7445], ["O", 0.6408, 0.1589, 0.839], ["O", 0.0943, 0.208, 0.9365], ["O", 0.5819, 0.6329, 0.6337], ["O", 0.5131, 0.1055, 0.5198], ["O", 0.4756, 0.7068, 0.7882], ["Y", 0.2425, 0.7353, 0.9286], ["O", 0.3488, 0.2321, 0.6056], ["O", 0.6598, 0.4006, 0.9451], ["Y", 0.3652, 0.8201, 0.6732], ["O", 0.6657, 0.3406, 0.6582], ["O", 0.0695, 0.8918, 0.8541], ["O", 0.7799, 0.5367, 0.5759], ["O", 0.1412, 0.8944, 0.9367], ["Hf", 0.5131, 0.5286, 0.6765], ["O", 0.823, 0.4996, 0.6637], ["O", 0.0708, 0.7607, 0.5693], ["O", 0.8649, 0.8344, 0.9635], ["O", 0.3975, 0.636, 0.6942], ["O", 0.9181, 0.6432, 0.5149], ["Hf", 0.4699, 0.1213, 0.8345], ["O", 0.6361, 0.5835, 0.713], ["O", 0.1439, 0.6817, 0.4852], ["Y", 0.7456, 0.6647, 0.6561], ["O", 0.7366, 0.6606, 0.7956], ["Hf", 0.7979, 0.4038, 0.9137], ["O", 0.4066, 0.2764, 0.8212], ["Y", 0.7533, 0.8215, 0.8317], ["Y", 0.2098, 0.9896, 0.8833], ["Y", 0.9337, 0.746, 0.7495], ["O", 0.4632, 0.457, 0.6239], ["Y", 0.249, 0.5434, 0.5126], ["O", 0.7275, 0.0017, 0.5575], ["Hf", 0.0192, 0.121, 0.6435], ["O", 0.3379, 0.7123, 0.6129], ["O", 0.8671, 0.2089, 0.6216], ["Y", 0.8844, 0.0838, 0.5649], ["O", 0.8568, 0.8962, 0.7832], ["O", 0.2219, 0.571, 0.8108], ["Y", 0.3275, 0.4407, 0.8421], ["O", 0.0555, 0.6313, 0.6391], ["O", 0.4121, 0.9361, 0.6246], ["O", 0.8402, 0.4287, 0.4887], ["O", 0.8447, 0.7261, 0.8779]]}, "structure_after_r2scan": {"lattice_angstrom": [[12.219, 0.0, 0.0], [0.0, 12.219, 0.0], [0.0, 0.0, 32.951]], "sites_fractional": [["In", 0.0284, 0.0301, 0.4566], ["In", 0.2507, 0.2688, 0.469], ["In", 0.9881, 0.5032, 0.4799], ["In", 0.2758, 0.7675, 0.4601], ["In", 0.4726, 0.0065, 0.4683], ["In", 0.7765, 0.2696, 0.4743], ["In", 0.5019, 0.482, 0.4653], ["In", 0.7409, 0.7432, 0.4473], ["As", 0.1162, 0.3892, 0.4246], ["As", 0.3704, 0.1392, 0.4196], ["As", 0.1313, 0.878, 0.416], ["As", 0.382, 0.6206, 0.4175], ["As", 0.6314, 0.3582, 0.4217], ["As", 0.8746, 0.1367, 0.4207], ["As", 0.6142, 0.8945, 0.4184], ["As", 0.8916, 0.6214, 0.4163], ["In", 0.0055, 0.2586, 0.3725], ["In", 0.2556, 0.008, 0.3708], ["In", 0.0038, 0.7517, 0.3696], ["In", 0.2459, 0.5001, 0.3728], ["In", 0.5026, 0.2488, 0.3715], ["In", 0.7521, 0.0053, 0.3715], ["In", 0.5026, 0.7518, 0.3711], ["In", 0.7488, 0.4993, 0.3741], ["As", 0.125, 0.125, 0.3245], ["As", 0.375, 0.375, 0.3245], ["As", 0.125, 0.625, 0.3245], ["As", 0.375, 0.875, 0.3245], ["As", 0.625, 0.125, 0.3245], ["As", 0.875, 0.375, 0.3245], ["As", 0.625, 0.625, 0.3245], ["As", 0.875, 0.875, 0.3245], ["In", 0.0, 0.0, 0.2781], ["In", 0.25, 0.25, 0.2781], ["In", 0.0, 0.5, 0.2781], ["In", 0.25, 0.75, 0.2781], ["In", 0.5, 0.0, 0.2781], ["In", 0.75, 0.25, 0.2781], ["In", 0.5, 0.5, 0.2781], ["In", 0.75, 0.75, 0.2781], ["As", 0.125, 0.375, 0.2318], ["As", 0.375, 0.125, 0.2318], ["As", 0.125, 0.875, 0.2318], ["As", 0.375, 0.625, 0.2318], ["As", 0.625, 0.375, 0.2318], ["As", 0.875, 0.125, 0.2318], ["As", 0.625, 0.875, 0.2318], ["As", 0.875, 0.625, 0.2318], ["In", 0.0, 0.25, 0.1854], ["In", 0.25, 0.0, 0.1854], ["In", 0.0, 0.75, 0.1854], ["In", 0.25, 0.5, 0.1854], ["In", 0.5, 0.25, 0.1854], ["In", 0.75, 0.0, 0.1854], ["In", 0.5, 0.75, 0.1854], ["In", 0.75, 0.5, 0.1854], ["As", 0.125, 0.125, 0.1391], ["As", 0.375, 0.375, 0.1391], ["As", 0.125, 0.625, 0.1391], ["As", 0.375, 0.875, 0.1391], ["As", 0.625, 0.125, 0.1391], ["As", 0.875, 0.375, 0.1391], ["As", 0.625, 0.625, 0.1391], ["As", 0.875, 0.875, 0.1391], ["In", 0.9918, 0.0115, 0.0899], ["In", 0.2549, 0.2429, 0.0919], ["In", 0.9996, 0.4973, 0.0912], ["In", 0.254, 0.7465, 0.0923], ["In", 0.5042, 0.9972, 0.0912], ["In", 0.7602, 0.2367, 0.0886], ["In", 0.4973, 0.5019, 0.0927], ["In", 0.7504, 0.7473, 0.0917], ["As", 0.1308, 0.3713, 0.0471], ["As", 0.3614, 0.0999, 0.0425], ["As", 0.1274, 0.8804, 0.0486], ["As", 0.3678, 0.616, 0.0447], ["As", 0.6231, 0.3708, 0.0472], ["As", 0.8842, 0.1256, 0.0337], ["As", 0.6218, 0.8643, 0.0444], ["As", 0.8617, 0.6105, 0.0438], ["In", 0.0256, 0.29, 0.9829], ["In", 0.2425, 0.9426, 0.9853], ["In", 0.9916, 0.7556, 0.0091], ["In", 0.2189, 0.5151, 0.9935], ["In", 0.4748, 0.2551, 0.0091], ["In", 0.765, 0.9623, 0.9946], ["In", 0.4969, 0.7295, 0.9955], ["In", 0.7268, 0.4857, 0.991], ["O", 0.2933, 0.7984, 0.8667], ["O", 0.9769, 0.8312, 0.696], ["O", 0.36, 0.4006, 0.4925], ["Y", 0.3926, 0.328, 0.5607], ["O", 0.7659, 0.1979, 0.5324], ["O", 0.3659, 0.8256, 0.9661], ["O", 0.7202, 0.4458, 0.8584], ["Y", 0.3629, 0.8386, 0.5683], ["O", 0.2032, 0.4996, 0.7216], ["Y", 0.4804, 0.4668, 0.9355], ["O", 0.5044, 0.866, 0.7109], ["O", 0.3951, 0.8658, 0.4913], ["O", 0.9961, 0.6235, 0.8039], ["Y", 0.2902, 0.0614, 0.6396], ["Y", 0.863, 0.5516, 0.8374], ["Y", 0.4976, 0.9575, 0.9386], ["O", 0.8031, 0.2695, 0.7319], ["O", 0.4248, 0.4609, 0.7856], ["Y", 0.4806, 0.3006, 0.7611], ["O", 0.0586, 0.1574, 0.5816], ["O", 0.0845, 0.8175, 0.7736], ["Y", 0.8269, 0.9092, 0.6763], ["O", 0.4387, 0.3658, 0.6987], ["Y", 0.9713, 0.2052, 0.7516], ["Y", 0.463, 0.5927, 0.5843], ["Y", 0.5258, 0.7246, 0.5009], ["O", 0.5914, 0.8135, 0.9497], ["Y", 0.9829, 0.9834, 0.813], ["Y", 0.037, 0.269, 0.8725], ["O", 0.3244, 0.1091, 0.8666], ["O", 0.7158, 0.7478, 0.5123], ["O", 0.5863, 0.5913, 0.9675], ["O", 0.9455, 0.4372, 0.8827], ["O", 0.0955, 0.0983, 0.8524], ["Y", 0.9575, 0.5878, 0.581], ["O", 0.1735, 0.4117, 0.6455], ["O", 0.0895, 0.0643, 0.7659], ["Y", 0.7416, 0.0797, 0.8896], ["Y", 0.7074, 0.0291, 0.773], ["Y", 0.7615, 0.1807, 0.6776], ["O", 0.5445, 0.1254, 0.7715], ["O", 0.287, 0.4728, 0.5731], ["Y", 0.5647, 0.9718, 0.6578], ["Y", 0.9641, 0.8281, 0.9054], ["O", 0.4672, 0.4869, 0.8711], ["O", 0.5612, 0.2749, 0.5714], ["Y", 0.4072, 0.0366, 0.7381], ["O", 0.5371, 0.7762, 0.5639], ["Y", 0.3333, 0.5837, 0.7568], ["Y", 0.738, 0.5579, 0.5154], ["O", 0.0815, 0.475, 0.5338], ["Y", 0.1227, 0.9199, 0.7207], ["O", 0.5172, 0.972, 0.8746], ["Y", 0.1321, 0.7175, 0.8292], ["O", 0.051, 0.339, 0.7187], ["Y", 0.1298, 0.3531, 0.5856], ["O", 0.7695, 0.7553, 0.7102], ["O", 0.8402, 0.9419, 0.8702], ["O", 0.1062, 0.653, 0.9771], ["Y", 0.4654, 0.823, 0.8338], ["O", 0.6388, 0.3889, 0.7805], ["O", 0.968, 0.4116, 0.6061], ["Y", 0.7758, 0.4504, 0.7344], ["Y", 0.5039, 0.255, 0.6417], ["O", 0.6013, 0.7151, 0.8625], ["Y", 0.7555, 0.2893, 0.8158], ["O", 0.5484, 0.5408, 0.5256], ["Y", 0.9973, 0.5417, 0.9341], ["O", 0.3611, 0.6762, 0.5274], ["Y", 0.2711, 0.213, 0.9224], ["Hf", 0.6288, 0.1295, 0.5591], ["Y", 0.0626, 0.4681, 0.7717], ["O", 0.8047, 0.5524, 0.9375], ["O", 0.9407, 0.5525, 0.7282], ["O", 0.2316, 0.2463, 0.5351], ["O", 0.0861, 0.2967, 0.8021], ["O", 0.3165, 0.0395, 0.9411], ["O", 0.6175, 0.8787, 0.7942], ["O", 0.1216, 0.9707, 0.6478], ["O", 0.0788, 0.6711, 0.8941], ["O", 0.1161, 0.4254, 0.9537], ["O", 0.2889, 0.9531, 0.7017], ["Y", 0.0227, 0.782, 0.5134], ["O", 0.3995, 0.3105, 0.9566], ["Y", 0.7155, 0.8203, 0.576], ["O", 0.39, 0.9832, 0.8032], ["O", 0.9301, 0.0888, 0.6956], ["O", 0.6674, 0.0367, 0.9481], ["O", 0.6251, 0.1123, 0.6213], ["O", 0.2557, 0.9922, 0.5673], ["O", 0.2149, 0.3101, 0.8704], ["Y", 0.0035, 0.4662, 0.6724], ["O", 0.7031, 0.0235, 0.7051], ["O", 0.0151, 0.9888, 0.5212], ["O", 0.4492, 0.1092, 0.6778], ["Y", 0.2294, 0.3151, 0.6989], ["O", 0.6275, 0.6162, 0.4579], ["O", 0.8618, 0.7292, 0.6124], ["O", 0.8528, 0.1264, 0.7981], ["O", 0.3267, 0.5664, 0.946], ["O", 0.9201, 0.9717, 0.6193], ["O", 0.1941, 0.7519, 0.6802], ["O", 0.1549, 0.1796, 0.6635], ["O", 0.88, 0.4102, 0.7928], ["Y", 0.2183, 0.1748, 0.8086], ["O", 0.1601, 0.1159, 0.4786], ["Y", 0.2334, 0.583, 0.6527], ["O", 0.8829, 0.3709, 0.9642], ["O", 0.3105, 0.202, 0.7478], ["Y", 0.5787, 0.5388, 0.82], ["Y", 0.7887, 0.3769, 0.6114], ["Y", 0.0496, 0.7989, 0.6343], ["Hf", 0.1588, 0.0926, 0.5401], ["Y", 0.6882, 0.69, 0.9206], ["O", 0.6854, 0.8505, 0.6397], ["O", 0.83, 0.2395, 0.8833], ["Y", 0.61, 0.7443, 0.744], ["O", 0.6402, 0.1436, 0.8418], ["O", 0.0934, 0.202, 0.9342], ["O", 0.5835, 0.6128, 0.6339], ["O", 0.5181, 0.0736, 0.5219], ["O", 0.4735, 0.6858, 0.7864], ["Y", 0.2373, 0.7185, 0.9284], ["O", 0.3446, 0.2194, 0.6102], ["O", 0.6485, 0.3806, 0.942], ["Y", 0.3631, 0.7995, 0.6735], ["O", 0.6632, 0.3279, 0.6604], ["O", 0.0681, 0.8752, 0.8552], ["O", 0.7778, 0.5282, 0.5773], ["O", 0.1409, 0.8801, 0.936], ["Hf", 0.5164, 0.5046, 0.6751], ["O", 0.8223, 0.483, 0.6644], ["O", 0.0716, 0.7485, 0.5701], ["O", 0.8803, 0.8423, 0.9678], ["O", 0.3995, 0.6121, 0.6922], ["O", 0.917, 0.6368, 0.5155], ["Hf", 0.4726, 0.102, 0.834], ["O", 0.6343, 0.5635, 0.7132], ["O", 0.1476, 0.6814, 0.4872], ["Y", 0.7457, 0.6486, 0.6561], ["O", 0.7394, 0.6443, 0.7949], ["Hf", 0.7898, 0.3839, 0.9119], ["O", 0.4071, 0.2569, 0.8211], ["Y", 0.7501, 0.8038, 0.8318], ["Y", 0.2123, 0.967, 0.8816], ["Y", 0.9266, 0.7288, 0.75], ["O", 0.4622, 0.4375, 0.6207], ["Y", 0.2455, 0.5424, 0.516], ["O", 0.7324, 0.9891, 0.5591], ["Hf", 0.0193, 0.1017, 0.645], ["O", 0.3377, 0.7019, 0.6137], ["O", 0.8674, 0.1965, 0.6228], ["Y", 0.8853, 0.0762, 0.5663], ["O", 0.8466, 0.8848, 0.7824], ["O", 0.2206, 0.556, 0.8089], ["Y", 0.326, 0.4237, 0.8403], ["O", 0.0598, 0.6113, 0.6377], ["O", 0.4101, 0.9202, 0.626], ["O", 0.8388, 0.4194, 0.4908], ["O", 0.8403, 0.7093, 0.879]]}, "definitions": "The barrier for holes is the channel's valence edge less the insulator's, and that for electrons is the insulator's conduction edge less the channel's. By our own rule, the glass's valence edge passes over one filled level for every 20 anions, which in oxides usually puts it 0.2 to 0.7 eV under the highest, and with nitrogen can put it further. Its conduction edge passes over up to as many empty levels that are spread over fewer than ten atoms.", "run_times": ["r²SCAN and HSE06 on the channel's crystal in our DFT code (8 atoms): 52 s on 16 vCPUs (AMD EPYC).", "melt, quench and vibrations of the glass with PET-MAD, 6 runs (102 atoms): 1,525 to 1,653 s each on 4 vCPUs (AMD EPYC).", "r²SCAN relaxation of the glass in our DFT code, 6 runs (102 atoms): 103 to 610 s each on 16 vCPUs (AMD EPYC, Intel Xeon).", "levels of the glass in our DFT code, once with HSE06 and twice with dielectric-dependent PBE0, 6 runs (102 atoms): 237 to 523 s each on 16 vCPUs (AMD EPYC).", "melt and quench of the insulator on the channel with PET-MAD, 10 runs (248 atoms): 1,187 to 2,760 s each on 16 vCPUs (AMD EPYC).", "r²SCAN relaxation of the stack in our DFT code, 10 runs (248 atoms): 306 to 734 s each on 16 vCPUs (AMD EPYC, Intel Xeon)."]}